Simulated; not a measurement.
{"material": "Fm-3m HfO₂(111), distorted by relaxation, on Fm-3m Pd(111)", "what": "A dielectric film's permittivity, and the inverse capacitance of its ideal interface, calculated in r²SCAN+rVV10", "check_against_measurements": "The interface capacitance from this method failed its check against measurements, so it is only an ideal, abrupt interface's and shouldn't be taken for a real device's. On six measured capacitors it did worse than guessing, being about 60 m²/F too low for two of amorphous Al₂O₃, for which sapphire stood in, and from 7 too low to 9 too high for the others. The permittivities were far better than guessing, but also missed the bars that were set beforehand: the static one through a few crystals with soft modes, and the electronic one narrowly.", "cell": {"method": "Both lattices are from r²SCAN+rVV10 in VASP, and the electrode is strained to fit the film. This is the pair's smallest fit, whose faces needn't be those that would grow. The learned potential PET-MAD, with D3's dispersion, relaxed 32 placings and chose the endings and how the two lie. r²SCAN+rVV10 in our DFT code then relaxed the stack to 0.01 eV/Å, within any symmetry that it nearly had, and with the electrode's last 3 Å held where that potential left it. The DFT runs have no spin. It wasn't searched for unstable modes, and nothing tests whether the two would react.", "film": {"bulk_lattice_lengths_A": [5.038, 5.038, 5.038], "atoms": 96, "thickness_between_outer_atoms_A": 22.4, "plane_at_the_interface_before_relaxing": "4 O"}, "electrode": {"bulk_lattice_lengths_A": [3.897, 3.897, 3.897], "atoms": 35, "thickness_between_outer_atoms_A": 9.2, "plane_at_the_interface_before_relaxing": "7 Pd", "strain_in_the_plane": "−2.3% and −2.3%"}, "shortest_distance_across": "2.14 Å, from the electrode's Pd to the film's O"}, "warnings": ["Some of these results are doubtful; see the notes after them."], "definitions": "The permittivity is along the film's normal. For a film of thickness t, 1/C per area is t/(ε ε₀) plus this one interface's inverse capacitance, and a capacitor's other interface adds its own. t counts from where the film would begin if all its atoms had the density of its middle, and each Å by which that plane is moved into the film adds 11.29/ε m²/F. A negative value only means that the film acts thinner than t. The added oxide thickness is the same quantity in Å of SiO₂. The electrode's imperfect screening is included. A small part of that, the Fermi level's rise within its bands, was worked out from its levels outside the program. Here t counts from 1.44 Å above the electrode's highest atom. Our DFT code's own output counts t from the input's dielectric_boundary, midway between the two sides, and lacks that small part, so it prints another value.", "with_relaxed_ions": {"method": "r²SCAN+rVV10, on 4×4 k-points with 0.15 eV of Gaussian smearing. A charged sheet over the film draws in 3×10¹² electrons per cm², and the values come from a straight line through the potential's change in the film. The ions relax in its field, at 0 K, with the film free along its normal and in shear but clamped in its plane. Constant forces cancel those that the first relaxation left.", "program": "Our DFT code (PAW, 500 eV)", "known_error": "The permittivity was a median of 4% from measurements at room temperature, on 39 crystals, but four of the five measured above 30 came out 18 to 110% too high. The inverse capacitance failed its check, and in trials on about 40 stacks a thicker film, a tighter relaxation or an electrode's finer k-mesh moved it by up to 0.8 m²/F, but for one that then fell into another structure.", "warnings": ["Some of these results are doubtful; see the notes after them."], "errors_from_the_lines_bend_and_any_leak_alone": {"permittivity": 0.8, "inverse_capacitance_m2_per_F": 0.08}, "static_permittivity": 37.7, "inverse_interface_capacitance_m2_per_F": 1.1, "added_oxide_thickness_A": 0.4, "notes_on_the_results": {"warnings": ["The gate stack's results may be inaccurate because the permittivity varies by 2.1% near the middle of the film. Use a thicker film of one material.", "So high a permittivity rests on a soft mode, and is very sensitive to the lattice and the temperature."]}}, "with_frozen_ions": {"method": "r²SCAN+rVV10, on 4×4 k-points with 0.15 eV of Gaussian smearing. A charged sheet over the film draws in 3×10¹² electrons per cm², and the values come from a straight line through the potential's change in the film. The ions are frozen.", "program": "Our DFT code (PAW, 500 eV)", "known_error": "The permittivity was 5% too high on average, against 36 measured crystals. This inverse capacitance wasn't compared with measurements. A k-mesh twice as fine moved it by up to 0.3 m²/F on ten electrodes. VASP repeated it within 0.5 on five of the six stacks that had a value in both codes.", "errors_from_the_lines_bend_and_any_leak_alone": {"permittivity": 0.006, "inverse_capacitance_m2_per_F": 0.04}, "electronic_permittivity": 4.82, "inverse_interface_capacitance_m2_per_F": 0.2, "added_oxide_thickness_A": 0.1}, "bulk_crystal": {"method": "The dielectric response of the film's bulk crystal in r²SCAN+rVV10, along the film's normal, at 0 K and in a fixed cell", "program": "our DFT code", "known_error": "Against measurements, the electronic value was 5% too high on average (41 crystals). The static one was a median of 5% off (43), but up to 60% too high where a mode is soft, and over three times too high in rutile.", "pressure_at_this_lattice_GPa": 1.4, "static_permittivity": 31.9, "electronic_permittivity": 4.93}, "structure": {"about": "As relaxed above. The first 96 atoms are the film's.", "cell_in_the_plane_A": [[7.125, 0.0], [-3.562, 6.17]], "symbols": "O Hf O O Hf O O Hf O O Hf O O Hf O O Hf O O Hf O O Hf O O Hf O O Hf O O Hf O O Hf O O Hf O O Hf O O Hf O O Hf O O Hf O O Hf O O Hf O O Hf O O Hf O O Hf O O Hf O O Hf O O Hf O O Hf O O Hf O O Hf O O Hf O O Hf O O Hf O O Hf O Pd Pd Pd Pd Pd Pd Pd Pd Pd Pd Pd Pd Pd Pd Pd Pd Pd Pd Pd Pd Pd Pd Pd Pd Pd Pd Pd Pd Pd Pd Pd Pd Pd Pd Pd", "positions_A": "1.78 1.04 39.67; 0.03 2.05 38.73; -3.41 6.27 37.94; -0.13 2.14 36.55; 3.56 6.17 35.85; 1.78 1.04 35.34; 0.15 0.09 33.58; 1.78 1.04 32.89; -0.18 2.17 32.08; 1.78 1.04 30.87; 0.00 2.06 29.96; 0.19 0.12 29.13; -0.15 2.15 27.69; 0.01 0.01 27.01; 1.78 1.04 26.52; 0.16 0.09 24.74; 1.78 1.04 24.01; -0.19 2.17 23.22; 1.78 1.04 22.00; -0.02 2.08 21.10; 0.21 0.12 20.25; -0.23 2.18 18.81; 0.00 0.02 18.20; 1.78 1.04 17.69; 0.10 4.18 39.50; -1.78 5.18 38.73; -1.78 3.09 38.21; -1.78 5.00 36.55; 5.35 3.09 35.87; 0.18 4.22 35.04; -1.78 3.09 33.83; 0.00 4.12 32.91; -1.78 4.93 32.08; 0.15 4.21 30.64; -1.78 5.15 29.96; -1.78 3.09 29.46; -1.78 4.98 27.69; -1.78 3.09 26.98; 0.19 4.23 26.18; -1.78 3.09 24.97; 0.01 4.12 24.06; -1.78 4.93 23.22; 0.17 4.22 21.78; -1.77 5.12 21.10; 5.35 3.09 20.76; -1.76 4.88 18.81; 5.35 3.09 17.78; 0.23 4.21 17.30; 5.35 0.92 39.50; 3.54 2.05 38.73; -0.15 6.27 37.94; 3.70 2.14 36.55; 0.01 6.17 35.85; 5.35 0.84 35.04; 3.42 0.09 33.58; 5.35 1.04 32.91; 3.75 2.17 32.08; 5.35 0.86 30.64; 3.57 2.06 29.96; 3.38 0.12 29.13; 3.72 2.15 27.69; 3.56 0.01 27.01; 5.35 0.82 26.18; 3.41 0.09 24.74; 5.35 1.03 24.06; 3.76 2.17 23.22; 5.35 0.85 21.78; 3.59 2.08 21.10; 3.37 0.13 20.25; 3.79 2.21 18.81; -0.01 6.17 18.20; 5.31 0.79 17.30; 3.47 4.18 39.50; 1.78 5.15 38.82; 1.78 2.91 37.94; 1.78 5.15 36.77; 1.78 3.10 35.85; 3.39 4.22 35.04; 1.78 2.93 33.58; 3.57 4.12 32.91; 1.78 5.15 32.41; 3.42 4.21 30.64; 1.78 5.15 29.93; 1.78 2.87 29.13; 1.78 5.15 27.92; 1.78 3.09 27.01; 3.38 4.23 26.18; 1.78 2.92 24.74; 3.56 4.12 24.06; 1.78 5.15 23.56; 3.40 4.21 21.78; 1.78 5.15 21.09; 1.78 2.86 20.25; 1.78 5.15 19.08; 1.80 3.09 18.20; 3.37 4.27 17.30; -0.25 2.80 6.00; 0.26 1.33 8.31; -0.76 4.27 10.60; -0.24 2.80 12.87; 0.73 3.98 15.23; -2.29 4.56 6.00; -1.78 3.09 8.31; -2.80 6.03 10.59; -2.29 4.56 12.87; -1.28 5.75 15.19; 4.33 1.92 6.00; 4.84 0.45 8.31; 3.82 3.39 10.60; 4.33 1.91 12.87; -1.78 3.09 15.16; 6.36 0.15 6.00; 3.31 4.85 8.31; 5.86 1.62 10.60; 6.38 0.14 12.93; 0.28 1.34 15.19; 2.29 3.68 6.00; 2.80 2.21 8.31; 1.78 5.15 10.63; 2.28 3.68 12.93; 3.32 4.82 15.23; 1.78 1.04 6.00; -1.27 5.74 8.31; 1.28 2.51 10.59; 1.78 1.04 12.86; 2.80 2.19 15.19; 0.26 5.44 6.00; 0.77 3.97 8.31; 3.31 0.74 10.59; 0.26 5.46 12.93; 4.86 0.47 15.23"}, "notes_on_the_results": {"warnings": ["In the film's middle, bonds have changed by 0.10 Å rms and the spacing by +1.4%. So it is no longer quite the named crystal."]}, "run_times": ["structure search with the learned potential PET-MAD and D3 (131 atoms): 214 s on 16 vCPUs (AMD EPYC).", "r²SCAN+rVV10 relaxation of the stack in our DFT code (131 atoms): 300 s on 16 vCPUs (AMD EPYC).", "r²SCAN+rVV10 gating of the stack with frozen ions in our DFT code (131 atoms): 384 s on 16 vCPUs (AMD EPYC).", "r²SCAN+rVV10 gating of the stack with relaxed ions in our DFT code (131 atoms): 891 s on 32 vCPUs (AMD EPYC).", "r²SCAN+rVV10 dielectric response of the bulk crystal in our DFT code (3 atoms): 16 s on 16 vCPUs (AMD EPYC)."]}